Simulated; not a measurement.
{"formula": "Ag3NpI2Br6", "space_group": "C2/m", "property": "electric field gradients and quadrupole couplings", "method": {"name": "r²SCAN+U (U = 1 eV on Np)", "program": "dft", "known_error": "In our tests on 74 crystals, none a known magnet or with a U, 83 quadrupole couplings lay typically 10% from the measured ones, but small ones can be far off, and in four salts with nearly degenerate d orbitals Fe's Mössbauer splittings were mostly 1.6 to 3 times too large."}, "notes": ["The gradients are for atoms at rest. Vzz is the tensor's principal value of largest size. A coupling is the size of eQVzz/h, for the isotope's tabulated quadrupole moment Q (Stone, IAEA, INDC(NDS)-0833, 2021). A site's number counts its element's sites in the structure's order.", "Spin–orbit coupling is left out, which can move the gradients at and beside Np and I. In our tests it moved some heavy elements' by next to nothing, and Bi's in Bi₂Se₃ by over half.", "The gradients are those of the magnetic state, whose order, uneven filling of the orbitals or slight distortion can give a site a gradient or an asymmetry that the structure's symmetry forbids. Where it makes a site's atoms differ, the largest is given. An NQR line leaves out the hyperfine field of that order, which would split it.", "The remaining notes are on the crystal's structure and ground state.", "The ground state's moments on neptunium are the spins alone, without the orbital moments that spin–orbit coupling brings. The real moments on neptunium, and their order, may be quite different, or they may vanish.", "r²SCAN+U can choose the wrong magnetic order, or give one to a crystal that really has none."], "caution": "Some of these results are doubtful; see the notes after them.", "structure": {"cell": {"a": 14.306, "b": 8.154, "c": 6.575, "beta": 94.48}, "sites": [["Ag", "2a", 0, 0, 0], ["Ag", "4f", 0.25, 0.25, 0.5], ["Np", "2d", 0, 0.5, 0.5], ["I", "4i", 0.1719, 0, 0.2394], ["Br", "4i", 0.3483, 0, 0.7438], ["Br", "8j", 0.0838, 0.2549, 0.7462]], "relaxed_in": "r²SCAN+U (U = 1 eV on Np)", "starting_structure": "a calculated one from the Alexandria database"}, "values": {"sites": {"Ag1": {"Vzz_1e21_V_per_m2": -3.51, "asymmetry": 0.65}, "Ag2": {"Vzz_1e21_V_per_m2": 1.87, "asymmetry": 0.87}, "Np": {"Vzz_1e21_V_per_m2": null}, "I": {"Vzz_1e21_V_per_m2": -47.2, "asymmetry": 0.42, "isotope": "127I", "quadrupole_coupling_size_MHz": 785, "highest_NQR_line_MHz": 228}, "Br1": {"Vzz_1e21_V_per_m2": -3.65, "asymmetry": 0.41, "Vzz_axis": "at 85° to its shortest bond (to Np)", "isotope": "79Br", "quadrupole_coupling_size_MHz": 27.2, "highest_NQR_line_MHz": 14.0}, "Br2": {"Vzz_1e21_V_per_m2": -16.6, "asymmetry": 0.74, "Vzz_axis": "at 86° to its shortest bond (to Np)", "isotope": "79Br", "quadrupole_coupling_size_MHz": 124, "highest_NQR_line_MHz": 67.4}}}, "ground_state": {"method": "r²SCAN+U", "program": "dft", "energy_above_hull_meV_per_atom": 36, "magnetic_order": "antiferromagnetic"}, "notes_on_the_results": {"notes": ["In 10²¹ V/m², Vzz comes out as +7.1 (asymmetry 0.34) at Np. That isn't given as a value, since the f shell may be partly filled, and this calculation can't be relied on for which of its orbitals are filled.", "By Löwdin's projections, Br1's p orbital along the axis of Vzz holds 1.82 electrons, and the two across it 1.76 each on average; Br2's p orbital along the axis of Vzz holds 1.87 electrons, and the two across it 1.74 each on average. These counts move charge from anions to cations, so they compare only between sites with like neighbours, and to about 0.03 electron. In our tests an imbalance of under 0.2 electron followed the gradient poorly.", "At Ag1, Ag2 and I, a coarser mesh of k-points may change the gradient by up to a quarter, or by 0.04 × 10²¹ V/m² where it is small.", "Where the asymmetry is near 1, Vzz's sign and axis say little.", "The remaining notes are on the crystal's structure and ground state.", "The electrons with a U may settle in several states, and this is the lowest that a search found in this cell.", "The ground state's Fermi level lies about 0.2 eV below a gap of about 0.7 eV, with 2 holes between them for every 24 atoms.", "The crystal comes out as a metal with its U, which suits insulators: a U favours moments, and an order of charges or orbitals that would open a gap can be missed."]}, "run_times": {"this_property": ["r²SCAN+U single point with electric field gradients, 2 runs (24 atoms, spin-polarised): 3.4 min (120 k-points) and 4.0 min (288 k-points) on 16 vCPUs (Intel Xeon).", "r²SCAN+U single point (24 atoms, 120 k-points, spin-polarised): 2.5 min on 16 vCPUs (Intel Xeon).", "Together these used 2.7 vCPU-hours."]}}